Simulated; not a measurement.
{"formula": "C18H14N4O2S", "space_group": "P-1", "property": "orbital make-up of the electronic states", "method": {"name": "r²SCAN+rVV10, with Löwdin's projections of the states", "program": "our DFT code", "known_error": "In our tests on 61 crystals, our DFT code and VASP agreed within 0.05 eV on a centre and 1 point on a share nine times in ten, but another choice of orbitals often changes a share by 10 to 60% of itself, and typically moves a centre by 0.1 eV, or by 0.3 for an early metal's d and 0.7 for a metal's p."}, "notes": ["Our DFT code projects the states on free atoms' orbitals, made orthogonal by Löwdin's method, and our own script averages over energy, so counts and shares are approximate.", "A shell's centre is the mean energy of the middle 80% of its filled states, over all its element's atoms, and its marks are the means around their 10% and 90% points. Its count includes its share of the bonds, so a formally empty shell has one too.", "Energies are from the valence-band top, and states are counted down to −12 eV. A shell may have gaps between its marks, so its centre is a mean and needn't be a level. Weight in a distant band can pull a mark far out, and the centre too.", "The shares of the highest filled and the lowest empty state are means over any states that are degenerate with them. Those within 0.3 eV can differ, since a flatter band nearby can outweigh that state.", "The rest of the states lies in shells that aren't named, such as most elements' outer s, or in no orbital, as between the atoms."], "caution": "Some of these results are doubtful; see the notes after them.", "values": {"filled_shells": {"C 2p": {"electrons_per_atom": 2.7, "centre_eV": -5.4, "lower_mark_eV": -9.5, "upper_mark_eV": -1.9}, "H 1s": {"electrons_per_atom": 0.7, "centre_eV": -6.19, "lower_mark_eV": -10.1, "upper_mark_eV": -3.6}, "O 2p": {"electrons_per_atom": 4.4, "centre_eV": -4.39, "lower_mark_eV": -9.1, "upper_mark_eV": -2.1}, "N 2p": {"electrons_per_atom": 2.9, "centre_eV": -5.1, "lower_mark_eV": -9.3, "upper_mark_eV": -0.9}, "S 3p": {"electrons_per_atom": 3.8, "centre_eV": -3.36, "lower_mark_eV": -7.5, "upper_mark_eV": -0.5}}, "shares_within_0.3_eV_of_the_valence_band_top_percent": {"C 2p": 46, "N 2p": 33, "S 3p": 14, "H 1s": 4, "O 2p": 2, "the rest": 2}, "shares_within_0.3_eV_of_the_conduction_band_bottom_percent": {"O 2p": 41, "C 2p": 27, "N 2p": 26, "S 3p": 3, "the rest": 3}, "shares_of_the_highest_filled_state_percent": {"C 2p": 49, "N 2p": 37, "S 3p": 7, "H 1s": 4, "O 2p": 1, "the rest": 2}, "shares_of_the_lowest_empty_state_percent": {"O 2p": 40, "C 2p": 28, "N 2p": 26, "S 3p": 2, "the rest": 3}}, "structure": {"cell": {"a": 7.634, "b": 7.972, "c": 13.291, "alpha": 90.74, "beta": 103.67, "gamma": 100.22}, "sites": [["C", "2i", 0.042, 0.1656, 0.3825], ["C", "2i", 0.1142, 0.2541, 0.4799], ["C", "2i", 0.1187, 0.6611, 0.9209], ["C", "2i", 0.1397, 0.7024, 0.8231], ["C", "2i", 0.1701, 0.1362, 0.3273], ["C", "2i", 0.1629, 0.7877, 1.0012], ["C", "2i", 0.2038, 0.8708, 0.8012], ["C", "2i", 0.2345, 0.9524, 0.9822], ["C", "2i", 0.2618, 0.9942, 0.8839], ["C", "2i", 0.2888, 0.1095, 0.0541], ["C", "2i", 0.3309, 0.2548, 0.9836], ["C", "2i", 0.3016, 0.6046, 0.272], ["C", "2i", 0.3019, 0.3116, 0.5194], ["C", "2i", 0.3566, 0.1889, 0.3672], ["C", "2i", 0.3693, 0.7791, 0.2846], ["C", "2i", 0.369, 0.5143, 0.2044], ["C", "2i", 0.424, 0.2774, 0.4638], ["C", "2i", 0.456, 0.2426, 0.8295], ["H", "2i", 0.0654, 0.5302, 0.934], ["H", "2i", 0.12, 0.0672, 0.2523], ["H", "2i", 0.1025, 0.6043, 0.7607], ["H", "2i", 0.1425, 0.7577, 0.0775], ["H", "2i", 0.2235, 0.3316, 0.9675], ["H", "2i", 0.1774, 0.1273, 0.0894], ["H", "2i", 0.2042, 0.5443, 0.3139], ["H", "2i", 0.3263, 0.8583, 0.3377], ["H", "2i", 0.3243, 0.3772, 0.1903], ["H", "2i", 0.3474, 0.38, 0.5946], ["H", "2i", 0.4604, 0.3411, 0.0152], ["H", "2i", 0.4082, 0.1005, 0.1168], ["H", "2i", 0.4297, 0.6837, 0.5048], ["H", "2i", 0.4515, 0.1587, 0.3235], ["O", "2i", 0.0488, 0.4132, 0.6073], ["O", "2i", 0.1554, 0.8046, 0.4694], ["N", "2i", -0.0046, 0.2901, 0.5435], ["N", "2i", 0.3378, 0.1674, 0.8861], ["N", "2i", 0.4883, 0.8576, 0.2338], ["N", "2i", 0.509, 0.4126, 0.846], ["S", "2i", 0.1946, 0.9133, 0.6692]], "relaxed_in": "r²SCAN+rVV10", "starting_structure": "a measured one from the Crystallography Open Database"}, "ground_state": {"method": "r²SCAN+rVV10", "program": "our DFT code", "energy_above_hull_meV_per_atom": 318, "magnetic_order": "none"}, "notes_on_the_results": {"notes": ["What a shell has below the lowest energy that is counted, as in the 2s bands of N, O and F, is left out, so its count can be short. That limit may run through a band here, so the marks and centres of H 1s may depend on it.", "The remaining notes are on the crystal's structure and ground state.", "In our tests on crystals of molecules, so narrow a gap in r²SCAN+rVV10 was typically 25 to 40% narrower than HSE06's, which may itself be too narrow."]}, "run_times": {"this_property": ["Our DFT code, r²SCAN+rVV10 single point with density of states (78 atoms, 48 k-points, 280-point k-mesh for the density of states): 2.8 min on 16 vCPUs (AMD EPYC)."]}}